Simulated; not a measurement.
{"material": "ZrCu₅ on AlGaSb₂(001)", "family": "metallic compounds on III–V and II–VI semiconductors", "design": {"semiconductor": "AlGaSb2", "face": "(001)", "contact": "ZrCu5"}, "name": "ZrCu₅ on AlGaSb₂(001)", "semiconductor": "AlGaSb2", "semiconductor_face": "(001)", "contact": "ZrCu5", "contact_structure": "relaxed from COD 1524372", "contact_space_group": "F-43m", "spin": "none, so any magnetic order is left out", "terminating_element": null, "segregated_element": null, "method": "Periodic cells of alternating semiconductor and contact, each with two interfaces and its own orientation of the contact, which takes the strain. The learned potential PET-MAD chose each cell's endings and arrangement. Our DFT code then relaxed all but the semiconductor's middle in r²SCAN (PAW, 480 eV). A barrier joins r²SCAN's Fermi level to the bulk's HSE06 band edges through the electrostatic potential in that middle, with spin–orbit coupling in the valence edge. It and the interface energy are means of the cell's two interfaces. The interface energy is against the bulk semiconductor and the strained contact, whose strain energy is the learned potential's, at the chemical potentials given, which are in the middle of any range that is left free, and against the pure element for any added atoms. That with no reservoir has each cell at the potentials that favour it least, of those that the two crystals allow with the difference between the two mixed elements held as given. A relaxation has settled once its forces are under 0.12 eV/Å and the next step promises under 0.03 eV, or once they are under 0.35 eV/Å and two steps have gained under 0.03 eV.", "check_against_measurements": {"summary": "This method failed its comparison with measurements on such contacts. Against 47 published barriers of cleanly laid contacts on III–V crystals, nearly all pure metals and two on an antimony-covered face, it was 0.30 eV off (root mean square), and 0.19 eV too low on average. The difference between two contacts on one crystal was 0.22 eV off, which is worse than the 0.17 eV of predicting none, though the difference between two semiconductors under one metal did beat that. These compounds, the ordered alloys and interface energies are unchecked. So these values are this method's, and aren't known to be a real contact's.", "properties": {}}, "notes": ["every interface is clean and at 0 K; the search lets the outer 3 to 4 Å of each crystal mix, which for a reactive metal can take up most or all of the contact, as that may be only 11 Å thick", "the search is short and can miss the lowest arrangement, and the barriers have no image lowering or band bending", "the k-mesh is shifted to leave out the zone's centre, so states at a band's very edge aren't sampled; a negative barrier means that the Fermi level lies in the band, and its size is rough", "VASP supplied the band edges' small steps from the k-mesh to the true extrema, and the spin–orbit shift", "the two mixed elements' chemical potentials differ as the energies of formation of AlSb and GaSb do, or as nearly as the contact allows", "AlGaSb₂ is an ordered crystal, which stands for the alloy with equal parts", "a parent compound's calculated gap is 0.2 to 0.4 eV too narrow, so this crystal's is probably narrower than the real alloy's"], "caution": "Some of these results are doubtful; see the notes after them.", "electron_barrier_eV": 0.41, "hole_barrier_eV": 0.44, "hse06_band_gap_eV": 0.85, "interface_energy_J_per_m2": 0.58, "interface_energy_with_no_reservoir_J_per_m2": 0.85, "values_are": "means over the cells", "cells_without_a_result": 0, "barrier_standard_error_eV": 0.1, "barrier_standard_error_is": "from the 0.14 eV by which such a contact's cells usually scatter", "chemical_potentials_against_the_elements_eV": {"Al": -0.3, "Ga": -0.23, "Sb": -0.23, "Zr": -0.41, "Cu": -0.08}, "cells": [{"contact_face": "(100)", "contact_strains_percent": [1.0, 1.0], "area_angstrom2": 95.0, "formula": "Al20Cu80Ga20Sb46Zr22", "electron_barrier_eV": 0.51, "hole_barrier_eV": 0.34, "interface_energy_J_per_m2": 0.53, "k_mesh": [4, 4, 1], "largest_force_eV_per_angstrom": 0.089, "relaxation_settled": true, "thickest_mixed_layer_angstrom": 1.0, "contact_atoms": 102, "contact_atoms_over_3.6_angstrom_from_the_semiconductors": 72, "structure_from_the_learned_potential": {"lattice_angstrom": [[4.358, 8.716, 0.0], [-8.716, 4.358, 0.0], [3.105, -3.166, 41.356]], "species": ["Cu", "Cu", "Cu", "Cu", "Cu", "Cu", "Cu", "Cu", "Cu", "Cu", "Cu", "Cu", "Cu", "Cu", "Cu", "Cu", "Cu", "Cu", "Cu", "Cu", "Zr", "Zr", "Zr", "Zr", "Sb", "Sb", "Sb", "Sb", "Sb", "Sb", "Al", "Al", "Al", "Al", "Al", "Sb", "Sb", "Sb", "Sb", "Sb", "Ga", "Ga", "Ga", "Ga", "Ga", "Sb", "Sb", "Sb", "Sb", "Sb", "Al", "Al", "Al", "Al", "Al", "Sb", "Sb", "Sb", "Sb", "Sb", "Ga", "Ga", "Ga", "Ga", "Ga", "Sb", "Sb", "Sb", "Sb", "Sb", "Al", "Al", "Al", "Al", "Al", "Sb", "Sb", "Sb", "Sb", "Sb", "Ga", "Ga", "Ga", "Ga", "Ga", "Sb", "Sb", "Sb", "Sb", "Sb", "Al", "Al", "Al", "Al", "Al", "Sb", "Sb", "Sb", "Sb", "Sb", "Ga", "Ga", "Ga", "Ga", "Zr", "Zr", "Sb", "Ga", "Sb", "Sb", "Sb", "Sb", "Zr", "Zr", "Zr", "Zr", "Cu", "Cu", "Cu", "Cu", "Cu", "Cu", "Cu", "Cu", "Cu", "Cu", "Cu", "Cu", "Cu", "Cu", "Cu", "Cu", "Cu", "Cu", "Cu", "Cu", "Zr", "Zr", "Zr", "Zr", "Cu", "Cu", "Cu", "Cu", "Cu", "Cu", "Cu", "Cu", "Cu", "Cu", "Cu", "Cu", "Cu", "Cu", "Cu", "Cu", "Cu", "Cu", "Cu", "Cu", "Zr", "Zr", "Zr", "Zr", "Cu", "Cu", "Cu", "Cu", "Cu", "Cu", "Cu", "Cu", "Cu", "Cu", "Cu", "Cu", "Cu", "Cu", "Cu", "Cu", "Cu", "Cu", "Cu", "Cu", "Zr", "Zr", "Zr", "Zr"], "cartesian_positions_angstrom": [[3.496, 7.144, -16.391], [1.178, 2.832, -16.423], [-1.045, 3.92, -16.406], [-5.358, 6.167, -16.411], [-3.169, 5.066, -16.398], [1.273, 8.146, -16.358], [-0.848, 9.379, -16.285], [-3.029, 10.442, -16.218], [1.047, 5.458, -15.793], [-5.311, 3.562, -15.771], [-0.894, 1.241, -15.753], [-3.192, 7.684, -15.724], [-5.912, 7.952, -14.772], [-2.884, 3.379, -14.668], [-7.026, 5.51, -14.694], [-1.504, 5.64, -14.639], [1.238, 9.716, -14.571], [-0.271, 7.679, -14.518], [-3.608, 11.987, -14.488], [-4.148, 9.543, -14.203], [0.078, 3.47, -14.011], [-4.32, 5.647, -13.961], [2.373, 6.853, -13.908], [-1.361, 10.471, -13.737], [-0.663, 0.703, -13.152], [-2.482, 7.878, -13.037], [-6.378, 4.377, -12.335], [-6.311, 8.644, -12.336], [-2.193, 4.25, -12.258], [0.747, 8.847, -12.157], [-2.063, 10.68, -10.925], [2.117, 6.628, -10.904], [-2.195, 6.432, -10.742], [-2.23, 2.067, -10.744], [-6.484, 6.525, -10.655], [-4.337, 10.93, -9.39], [0.015, 6.528, -9.246], [-0.019, 2.158, -9.226], [-4.32, 6.548, -9.142], [-0.037, 10.936, -9.154], [-4.363, 4.36, -7.635], [-4.364, 8.812, -7.721], [0.017, -0.043, -7.72], [-0.006, 4.351, -7.694], [-0.002, 8.725, -7.689], [-6.537, 4.358, -6.152], [2.179, 4.358, -6.152], [2.179, 8.716, -6.152], [-2.179, 4.358, -6.152], [-2.179, 8.716, -6.152], [-2.179, 10.896, -4.608], [-6.537, 6.537, -4.608], [2.179, 6.537, -4.608], [-2.179, 2.179, -4.608], [-2.179, 6.537, -4.608], [-4.358, 2.179, -3.064], [-4.358, 6.537, -3.064], [-4.358, 10.896, -3.064], [0.0, 2.179, -3.064], [0.0, 6.537, -3.064], [-4.358, 4.358, -1.532], [-4.358, 8.716, -1.532], [0.0, 0.0, -1.532], [0.0, 4.358, -1.532], [0.0, 8.716, -1.532], [-6.537, 4.358, 0.0], [2.179, 4.358, 0.0], [2.179, 8.716, 0.0], [-2.179, 4.358, 0.0], [-2.179, 8.716, 0.0], [-2.179, 10.896, 1.544], [-6.537, 6.537, 1.544], [2.179, 6.537, 1.544], [-2.179, 2.179, 1.544], [-2.179, 6.537, 1.544], [-4.358, 2.179, 3.088], [-4.358, 6.537, 3.088], [-4.358, 10.896, 3.088], [0.0, 2.179, 3.088], [0.0, 6.537, 3.088], [-4.358, 4.358, 4.62], [-4.358, 8.716, 4.62], [0.0, 0.0, 4.62], [0.0, 4.358, 4.62], [0.0, 8.716, 4.62], [-6.537, 4.358, 6.152], [2.179, 4.358, 6.152], [2.179, 8.716, 6.152], [-2.179, 4.358, 6.152], [-2.179, 8.716, 6.152], [-2.118, 10.902, 7.69], [-6.507, 6.55, 7.72], [2.121, 6.521, 7.644], [-2.213, 2.18, 7.742], [-2.292, 6.532, 7.688], [-4.379, 10.975, 9.072], [-0.064, 6.409, 9.177], [0.011, 2.151, 9.258], [-4.378, 6.437, 9.306], [-4.373, 2.41, 9.334], [0.012, 8.569, 10.61], [-8.495, 4.297, 10.765], [-0.097, 4.307, 10.844], [-3.863, 9.36, 11.067], [-4.35, 6.792, 12.101], [0.081, 10.716, 12.229], [2.342, 8.774, 12.29], [-2.596, 11.636, 12.351], [2.216, 4.553, 12.398], [-2.466, 4.482, 12.431], [-7.233, 5.828, 13.098], [-1.392, 7.969, 13.094], [-3.794, 9.44, 13.91], [-1.187, 2.376, 14.033], [1.133, 6.694, 14.068], [-4.995, 4.378, 14.204], [-3.16, 6.484, 14.664], [-1.231, 10.404, 14.639], [-5.505, 7.273, 14.703], [1.008, 9.539, 14.735], [-3.199, 11.983, 14.74], [-1.236, 5.063, 14.744], [1.084, 3.986, 14.76], [3.251, 8.244, 14.776], [-7.621, 5.682, 15.794], [-1.128, 7.814, 15.81], [-5.603, 10.07, 15.904], [-3.146, 3.349, 15.914], [-3.902, 7.934, 16.452], [-2.812, 10.078, 16.478], [-1.633, 1.261, 16.498], [0.462, 5.648, 16.494], [-0.557, 3.454, 16.502], [1.552, 7.848, 16.508], [-4.874, 5.706, 16.545], [-5.958, 3.451, 16.551], [-2.239, 5.664, 17.362], [-0.045, 10.012, 17.328], [-6.554, 7.866, 17.389], [-4.391, 12.197, 17.352], [-2.248, 8.401, 18.159], [-4.36, 4.025, 18.204], [2.093, 6.224, 18.223], [-0.008, 1.839, 18.196], [-4.396, 9.498, 18.209], [-6.536, 5.112, 18.193], [-0.058, 7.286, 18.199], [-2.162, 2.9, 18.228], [-0.043, 4.58, 19.037], [2.138, 8.93, 19.037], [-4.393, 6.763, 19.047], [-2.215, 11.106, 19.039], [-7.108, 6.759, 19.917], [-4.95, 11.126, 19.91], [-2.735, 4.567, 19.916], [-0.59, 8.941, 19.884], [-6.032, 8.936, 19.92], [-8.199, 4.565, 19.911], [-1.689, 6.757, 19.898], [-3.84, 2.377, 19.906], [-5.484, 4.563, 20.726], [-3.302, 8.935, 20.74], [-1.106, 2.401, 20.742], [1.05, 6.76, 20.759], [-5.487, 7.306, 21.578], [-3.321, 11.641, 21.575], [-1.108, 5.155, 21.58], [1.048, 9.456, 21.564], [1.072, 4.046, 21.593], [3.243, 8.382, 21.592], [-3.299, 6.194, 21.563], [-1.122, 10.552, 21.564], [-3.306, 3.499, 22.437], [-1.114, 7.845, 22.421], [-7.674, 5.66, 22.448], [-5.478, 10.014, 22.448], [-1.669, 1.344, 23.249], [0.543, 5.69, 23.351], [-6.045, 3.477, 23.26], [-3.816, 7.819, 23.269], [-0.59, 3.505, 23.262], [1.612, 7.828, 23.331], [-4.976, 5.637, 23.242], [-2.763, 9.99, 23.295], [-4.412, 12.161, 24.178], [-6.561, 7.87, 24.153], [-0.026, 9.981, 24.085], [-2.193, 5.735, 24.128]]}, "structure_relaxed_in_r2scan": {"lattice_angstrom": [[4.358, 8.716, 0.0], [-8.716, 4.358, 0.0], [3.059, -3.128, 41.371]], "species": ["Cu", "Cu", "Cu", "Cu", "Cu", "Cu", "Cu", "Cu", "Cu", "Cu", "Cu", "Cu", "Cu", "Cu", "Cu", "Cu", "Cu", "Cu", "Cu", "Cu", "Zr", "Zr", "Zr", "Zr", "Sb", "Sb", "Sb", "Sb", "Sb", "Sb", "Al", "Al", "Al", "Al", "Al", "Sb", "Sb", "Sb", "Sb", "Sb", "Ga", "Ga", "Ga", "Ga", "Ga", "Sb", "Sb", "Sb", "Sb", "Sb", "Al", "Al", "Al", "Al", "Al", "Sb", "Sb", "Sb", "Sb", "Sb", "Ga", "Ga", "Ga", "Ga", "Ga", "Sb", "Sb", "Sb", "Sb", "Sb", "Al", "Al", "Al", "Al", "Al", "Sb", "Sb", "Sb", "Sb", "Sb", "Ga", "Ga", "Ga", "Ga", "Ga", "Sb", "Sb", "Sb", "Sb", "Sb", "Al", "Al", "Al", "Al", "Al", "Sb", "Sb", "Sb", "Sb", "Sb", "Ga", "Ga", "Ga", "Ga", "Zr", "Zr", "Sb", "Ga", "Sb", "Sb", "Sb", "Sb", "Zr", "Zr", "Zr", "Zr", "Cu", "Cu", "Cu", "Cu", "Cu", "Cu", "Cu", "Cu", "Cu", "Cu", "Cu", "Cu", "Cu", "Cu", "Cu", "Cu", "Cu", "Cu", "Cu", "Cu", "Zr", "Zr", "Zr", "Zr", "Cu", "Cu", "Cu", "Cu", "Cu", "Cu", "Cu", "Cu", "Cu", "Cu", "Cu", "Cu", "Cu", "Cu", "Cu", "Cu", "Cu", "Cu", "Cu", "Cu", "Zr", "Zr", "Zr", "Zr", "Cu", "Cu", "Cu", "Cu", "Cu", "Cu", "Cu", "Cu", "Cu", "Cu", "Cu", "Cu", "Cu", "Cu", "Cu", "Cu", "Cu", "Cu", "Cu", "Cu", "Zr", "Zr", "Zr", "Zr"], "cartesian_positions_angstrom": [[3.532, 7.095, -16.371], [1.237, 2.804, -16.422], [-0.988, 3.891, -16.419], [-5.315, 6.139, -16.404], [-3.103, 5.007, -16.423], [1.292, 8.111, -16.348], [-0.822, 9.34, -16.28], [-2.988, 10.444, -16.217], [1.1, 5.432, -15.809], [-5.253, 3.507, -15.801], [-0.846, 1.193, -15.704], [-3.16, 7.66, -15.72], [-5.838, 7.898, -14.723], [-2.764, 3.295, -14.686], [-6.984, 5.533, -14.658], [-1.468, 5.596, -14.644], [1.234, 9.663, -14.557], [-0.316, 7.667, -14.517], [-3.606, 12.044, -14.486], [-4.187, 9.616, -14.259], [0.16, 3.466, -14.014], [-4.257, 5.474, -14.025], [2.347, 6.908, -13.941], [-1.409, 10.429, -13.756], [-0.672, 0.736, -13.102], [-2.583, 7.836, -13.094], [-6.264, 4.372, -12.3], [-6.316, 8.748, -12.311], [-2.09, 4.234, -12.244], [0.728, 8.838, -12.136], [-2.135, 10.666, -10.93], [2.066, 6.671, -10.827], [-2.228, 6.441, -10.777], [-2.272, 2.065, -10.713], [-6.518, 6.547, -10.68], [-4.364, 10.957, -9.363], [-0.043, 6.551, -9.21], [-0.039, 2.16, -9.218], [-4.347, 6.562, -9.162], [-0.091, 10.951, -9.157], [-4.365, 4.381, -7.64], [-4.368, 8.804, -7.717], [0.016, -0.024, -7.696], [-0.011, 4.353, -7.684], [-0.006, 8.751, -7.674], [-6.537, 4.358, -6.152], [2.179, 4.358, -6.152], [2.179, 8.716, -6.152], [-2.179, 4.358, -6.152], [-2.179, 8.716, -6.152], [-2.179, 10.896, -4.608], [-6.537, 6.537, -4.608], [2.179, 6.537, -4.608], [-2.179, 2.179, -4.608], [-2.179, 6.537, -4.608], [-4.358, 2.179, -3.064], [-4.358, 6.537, -3.064], [-4.358, 10.896, -3.064], [0.0, 2.179, -3.064], [0.0, 6.537, -3.064], [-4.358, 4.358, -1.532], [-4.358, 8.716, -1.532], [0.0, 0.0, -1.532], [0.0, 4.358, -1.532], [0.0, 8.716, -1.532], [-6.537, 4.358, 0.0], [2.179, 4.358, 0.0], [2.179, 8.716, 0.0], [-2.179, 4.358, 0.0], [-2.179, 8.716, 0.0], [-2.179, 10.896, 1.544], [-6.537, 6.537, 1.544], [2.179, 6.537, 1.544], [-2.179, 2.179, 1.544], [-2.179, 6.537, 1.544], [-4.358, 2.179, 3.088], [-4.358, 6.537, 3.088], [-4.358, 10.896, 3.088], [0.0, 2.179, 3.088], [0.0, 6.537, 3.088], [-4.358, 4.358, 4.62], [-4.358, 8.716, 4.62], [0.0, 0.0, 4.62], [0.0, 4.358, 4.62], [0.0, 8.716, 4.62], [-6.537, 4.358, 6.152], [2.179, 4.358, 6.152], [2.179, 8.716, 6.152], [-2.179, 4.358, 6.152], [-2.179, 8.716, 6.152], [-2.106, 10.905, 7.684], [-6.513, 6.561, 7.722], [2.142, 6.521, 7.642], [-2.218, 2.169, 7.745], [-2.25, 6.542, 7.686], [-4.36, 10.972, 9.076], [-0.035, 6.412, 9.178], [0.01, 2.124, 9.261], [-4.35, 6.62, 9.304], [-4.375, 2.425, 9.327], [0.018, 8.583, 10.581], [-8.5, 4.286, 10.792], [-0.081, 4.288, 10.827], [-3.884, 9.291, 11.006], [-4.384, 6.754, 12.113], [0.038, 10.694, 12.233], [2.327, 8.76, 12.334], [-2.535, 11.616, 12.3], [2.189, 4.527, 12.396], [-2.467, 4.49, 12.396], [-7.2, 5.751, 13.09], [-1.454, 7.938, 13.038], [-3.884, 9.426, 13.891], [-1.17, 2.398, 14.034], [1.11, 6.667, 14.091], [-4.933, 4.306, 14.24], [-3.174, 6.501, 14.69], [-1.255, 10.327, 14.643], [-5.523, 7.236, 14.716], [1.01, 9.549, 14.756], [-3.17, 11.962, 14.725], [-1.254, 5.077, 14.757], [1.085, 3.982, 14.77], [3.267, 8.219, 14.8], [-7.627, 5.689, 15.78], [-1.105, 7.806, 15.8], [-5.618, 10.072, 15.922], [-3.109, 3.346, 15.956], [-3.909, 7.94, 16.444], [-2.815, 10.071, 16.466], [-1.62, 1.253, 16.498], [0.456, 5.644, 16.509], [-0.546, 3.457, 16.512], [1.545, 7.855, 16.51], [-4.867, 5.707, 16.539], [-5.974, 3.438, 16.564], [-2.222, 5.642, 17.411], [-0.034, 10.014, 17.372], [-6.556, 7.863, 17.427], [-4.384, 12.195, 17.358], [-2.249, 8.397, 18.157], [-4.364, 4.026, 18.202], [2.097, 6.23, 18.228], [-0.007, 1.834, 18.193], [-4.388, 9.499, 18.211], [-6.532, 5.117, 18.19], [-0.05, 7.295, 18.205], [-2.154, 2.892, 18.246], [-0.029, 4.574, 19.052], [2.15, 8.92, 19.037], [-4.386, 6.765, 19.043], [-2.218, 11.104, 19.047], [-7.111, 6.754, 19.931], [-4.944, 11.129, 19.923], [-2.743, 4.556, 19.933], [-0.592, 8.937, 19.901], [-6.021, 8.944, 19.935], [-8.192, 4.568, 19.921], [-1.683, 6.758, 19.905], [-3.844, 2.378, 19.916], [-5.484, 4.553, 20.733], [-3.293, 8.938, 20.755], [-1.102, 2.394, 20.743], [1.054, 6.756, 20.767], [-5.487, 7.31, 21.587], [-3.315, 11.639, 21.596], [-1.107, 5.154, 21.589], [1.053, 9.451, 21.57], [1.066, 4.051, 21.606], [3.243, 8.386, 21.603], [-3.309, 6.204, 21.563], [-1.127, 10.561, 21.576], [-3.298, 3.495, 22.433], [-1.106, 7.84, 22.472], [-7.672, 5.644, 22.446], [-5.474, 10.012, 22.47], [-1.667, 1.352, 23.267], [0.526, 5.701, 23.376], [-6.046, 3.473, 23.299], [-3.818, 7.833, 23.286], [-0.592, 3.503, 23.283], [1.609, 7.824, 23.34], [-4.975, 5.634, 23.248], [-2.761, 9.992, 23.333], [-4.417, 12.154, 24.18], [-6.569, 7.855, 24.128], [-0.016, 10.014, 24.078], [-2.229, 5.697, 24.098]]}}, {"contact_face": "(100)", "contact_strains_percent": [1.0, 1.0], "area_angstrom2": 95.0, "formula": "Al20Cu83Ga24Sb45Zr22", "electron_barrier_eV": 0.32, "hole_barrier_eV": 0.53, "interface_energy_J_per_m2": 0.63, "rough_electron_barriers_at_the_semiconductors_upper_and_lower_faces_from_the_field_in_its_middle_eV": [0.4, 0.24], "k_mesh": [4, 4, 1], "largest_force_eV_per_angstrom": 0.066, "relaxation_settled": true, "thickest_mixed_layer_angstrom": 2.4, "contact_atoms": 105, "contact_atoms_over_3.6_angstrom_from_the_semiconductors": 66, "structure_from_the_learned_potential": {"lattice_angstrom": [[4.358, 8.716, 0.0], [-8.716, 4.358, 0.0], [1.532, -3.385, 42.13]], "species": ["Cu", "Cu", "Cu", "Cu", "Cu", "Cu", "Cu", "Cu", "Cu", "Cu", "Cu", "Cu", "Cu", "Cu", "Cu", "Cu", "Cu", "Cu", "Cu", "Ga", "Ga", "Zr", "Zr", "Ga", "Zr", "Zr", "Ga", "Sb", "Sb", "Zr", "Sb", "Sb", "Sb", "Al", "Al", "Al", "Al", "Al", "Sb", "Sb", "Sb", "Sb", "Sb", "Ga", "Ga", "Ga", "Ga", "Ga", "Sb", "Sb", "Sb", "Sb", "Sb", "Al", "Al", "Al", "Al", "Al", "Sb", "Sb", "Sb", "Sb", "Sb", "Ga", "Ga", "Ga", "Ga", "Ga", "Sb", "Sb", "Sb", "Sb", "Sb", "Al", "Al", "Al", "Al", "Al", "Sb", "Sb", "Sb", "Sb", "Sb", "Ga", "Ga", "Ga", "Ga", "Ga", "Sb", "Sb", "Sb", "Sb", "Sb", "Al", "Al", "Al", "Al", "Al", "Sb", "Sb", "Sb", "Sb", "Sb", "Ga", "Ga", "Ga", "Ga", "Ga", "Zr", "Sb", "Sb", "Sb", "Sb", "Cu", "Cu", "Cu", "Cu", "Sb", "Zr", "Zr", "Zr", "Zr", "Cu", "Cu", "Cu", "Cu", "Cu", "Cu", "Cu", "Cu", "Cu", "Cu", "Cu", "Cu", "Cu", "Cu", "Cu", "Cu", "Cu", "Cu", "Cu", "Cu", "Zr", "Zr", "Zr", "Zr", "Cu", "Cu", "Cu", "Cu", "Cu", "Cu", "Cu", "Cu", "Cu", "Cu", "Cu", "Cu", "Cu", "Cu", "Cu", "Cu", "Cu", "Cu", "Cu", "Cu", "Zr", "Zr", "Zr", "Zr", "Cu", "Cu", "Cu", "Cu", "Cu", "Cu", "Cu", "Cu", "Cu", "Cu", "Cu", "Cu", "Cu", "Cu", "Cu", "Cu", "Cu", "Cu", "Cu", "Cu", "Zr", "Zr", "Zr", "Zr"], "cartesian_positions_angstrom": [[3.83, 8.008, -17.167], [2.562, 5.841, -17.055], [-3.954, 3.449, -17.032], [-0.645, 9.996, -17.027], [-2.894, 5.708, -17.022], [0.6, 1.403, -16.969], [-1.863, 7.879, -16.975], [1.617, 3.563, -16.812], [-3.395, 10.266, -16.441], [-1.396, 3.59, -16.417], [0.722, 7.792, -16.377], [-5.494, 5.637, -16.42], [-7.532, 4.054, -15.333], [-3.208, 1.522, -15.266], [-5.2, 8.925, -15.282], [-1.224, 6.18, -15.232], [-1.189, 11.356, -15.188], [1.12, 5.368, -15.132], [-0.764, 1.578, -15.03], [-3.594, 7.187, -14.98], [-0.932, 8.762, -14.765], [2.828, 7.553, -14.757], [-3.485, 4.461, -14.612], [-0.49, 3.829, -14.166], [-6.69, 6.725, -14.118], [-3.321, 10.368, -13.752], [-8.495, 4.704, -13.136], [-6.002, 9.396, -12.816], [-5.795, 3.94, -12.825], [0.052, 6.476, -12.823], [1.879, 8.952, -12.337], [-1.929, 8.567, -12.065], [-2.105, 4.393, -12.05], [-6.724, 6.536, -11.3], [-2.058, 10.915, -10.788], [2.184, 6.763, -10.744], [-2.169, 2.215, -10.574], [-2.235, 6.505, -10.461], [-4.606, 6.533, -9.353], [-4.305, 10.93, -9.284], [0.118, 2.122, -9.278], [0.045, 6.496, -9.124], [-4.366, 2.224, -9.124], [-4.379, 4.454, -7.676], [-4.38, 8.687, -7.751], [0.018, -0.011, -7.684], [0.019, 4.254, -7.672], [-0.0, 8.734, -7.652], [-6.537, 4.358, -6.152], [2.179, 4.358, -6.152], [2.179, 8.716, -6.152], [-2.179, 4.358, -6.152], [-2.179, 8.716, -6.152], [-2.179, 10.896, -4.608], [-6.537, 6.537, -4.608], [2.179, 6.537, -4.608], [-2.179, 2.179, -4.608], [-2.179, 6.537, -4.608], [-4.358, 2.179, -3.064], [-4.358, 6.537, -3.064], [-4.358, 10.896, -3.064], [0.0, 2.179, -3.064], [0.0, 6.537, -3.064], [-4.358, 4.358, -1.532], [-4.358, 8.716, -1.532], [0.0, 0.0, -1.532], [0.0, 4.358, -1.532], [0.0, 8.716, -1.532], [-6.537, 4.358, 0.0], [2.179, 4.358, 0.0], [2.179, 8.716, 0.0], [-2.179, 4.358, 0.0], [-2.179, 8.716, 0.0], [-2.179, 10.896, 1.544], [-6.537, 6.537, 1.544], [2.179, 6.537, 1.544], [-2.179, 2.179, 1.544], [-2.179, 6.537, 1.544], [-4.358, 2.179, 3.088], [-4.358, 6.537, 3.088], [-4.358, 10.896, 3.088], [0.0, 2.179, 3.088], [0.0, 6.537, 3.088], [-4.358, 4.358, 4.62], [-4.358, 8.716, 4.62], [0.0, 0.0, 4.62], [0.0, 4.358, 4.62], [0.0, 8.716, 4.62], [-6.537, 4.358, 6.152], [2.179, 4.358, 6.152], [2.179, 8.716, 6.152], [-2.179, 4.358, 6.152], [-2.179, 8.716, 6.152], [-2.137, 10.9, 7.687], [-6.575, 6.54, 7.742], [2.116, 6.497, 7.7], [-2.152, 2.201, 7.632], [-2.174, 6.547, 7.675], [-4.372, 10.808, 9.144], [0.084, 10.774, 9.184], [-0.062, 2.224, 9.276], [-4.309, 6.427, 9.276], [-0.087, 6.441, 9.364], [3.472, 8.625, 10.34], [-3.344, 4.163, 10.646], [1.012, 8.567, 10.698], [-4.315, 8.665, 10.743], [-0.432, 4.228, 11.105], [-2.141, 6.511, 11.772], [-2.194, 9.336, 12.316], [-6.38, 8.97, 12.413], [-8.26, 4.469, 12.601], [-3.728, 2.157, 12.63], [0.235, 8.262, 12.997], [-1.816, 3.962, 13.134], [2.466, 7.297, 13.176], [0.325, 2.816, 13.204], [-4.6, 5.37, 13.238], [-1.852, 11.71, 14.054], [0.191, 5.625, 14.042], [-4.064, 8.069, 14.206], [-1.671, 1.192, 14.336], [-2.479, 5.699, 14.781], [-1.386, 7.892, 14.789], [-6.758, 7.762, 14.904], [-4.492, 12.002, 14.937], [-5.748, 10.045, 14.929], [-7.628, 5.562, 14.943], [-3.428, 3.479, 14.96], [-0.067, 9.825, 15.008], [1.379, 7.732, 15.764], [-0.758, 3.498, 15.807], [-5.119, 5.657, 15.897], [-2.942, 9.966, 15.994], [-2.866, 1.83, 16.7], [-7.224, 3.912, 16.625], [-0.807, 6.171, 16.571], [-5.161, 8.368, 16.677], [-0.672, 0.658, 16.715], [-5.08, 2.842, 16.646], [1.346, 5.074, 16.6], [-2.96, 7.282, 16.606], [-7.294, 6.698, 17.455], [-2.921, 4.539, 17.485], [-5.121, 11.046, 17.47], [-0.757, 8.868, 17.476], [-1.263, 2.327, 18.338], [-5.641, 4.508, 18.312], [0.849, 6.698, 18.291], [-3.487, 8.865, 18.338], [1.977, 8.874, 18.317], [-2.367, 11.059, 18.353], [-0.226, 4.545, 18.306], [-4.561, 6.706, 18.313], [-6.224, 8.879, 19.166], [-1.853, 6.71, 19.158], [-8.352, 4.507, 19.178], [-4.007, 2.347, 19.167], [2.52, 7.234, 20.018], [-1.839, 9.413, 20.037], [0.355, 2.888, 20.025], [-4.01, 5.068, 20.021], [-4.03, 10.513, 20.039], [0.338, 8.336, 20.024], [-6.205, 6.15, 20.02], [-1.842, 3.971, 20.021], [-6.187, 3.441, 20.876], [-1.828, 1.237, 20.853], [-4.038, 7.798, 20.863], [0.33, 5.605, 20.849], [-4.547, 12.116, 21.722], [-0.211, 9.979, 21.683], [-6.754, 7.768, 21.702], [-2.386, 5.604, 21.679], [-5.684, 9.985, 21.709], [-1.278, 7.79, 21.69], [-7.827, 5.597, 21.702], [-3.459, 3.444, 21.694], [-5.124, 5.635, 22.551], [-0.784, 3.426, 22.564], [-2.91, 9.99, 22.528], [1.467, 7.763, 22.542], [-5.127, 8.371, 23.407], [-0.775, 6.147, 23.412], [-7.263, 3.981, 23.486], [-2.917, 1.785, 23.378], [-2.968, 7.251, 23.355], [1.348, 5.014, 23.396], [-5.091, 2.958, 23.409], [-0.782, 0.685, 23.395], [-0.688, 8.882, 24.213], [-5.075, 11.009, 24.323], [-2.985, 4.583, 24.27], [-7.315, 6.644, 24.262]]}, "structure_relaxed_in_r2scan": {"lattice_angstrom": [[4.358, 8.716, 0.0], [-8.716, 4.358, 0.0], [1.546, -3.379, 42.152]], "species": ["Cu", "Cu", "Cu", "Cu", "Cu", "Cu", "Cu", "Cu", "Cu", "Cu", "Cu", "Cu", "Cu", "Cu", "Cu", "Cu", "Cu", "Cu", "Cu", "Ga", "Ga", "Zr", "Zr", "Ga", "Zr", "Zr", "Ga", "Sb", "Sb", "Zr", "Sb", "Sb", "Sb", "Al", "Al", "Al", "Al", "Al", "Sb", "Sb", "Sb", "Sb", "Sb", "Ga", "Ga", "Ga", "Ga", "Ga", "Sb", "Sb", "Sb", "Sb", "Sb", "Al", "Al", "Al", "Al", "Al", "Sb", "Sb", "Sb", "Sb", "Sb", "Ga", "Ga", "Ga", "Ga", "Ga", "Sb", "Sb", "Sb", "Sb", "Sb", "Al", "Al", "Al", "Al", "Al", "Sb", "Sb", "Sb", "Sb", "Sb", "Ga", "Ga", "Ga", "Ga", "Ga", "Sb", "Sb", "Sb", "Sb", "Sb", "Al", "Al", "Al", "Al", "Al", "Sb", "Sb", "Sb", "Sb", "Sb", "Ga", "Ga", "Ga", "Ga", "Ga", "Zr", "Sb", "Sb", "Sb", "Sb", "Cu", "Cu", "Cu", "Cu", "Sb", "Zr", "Zr", "Zr", "Zr", "Cu", "Cu", "Cu", "Cu", "Cu", "Cu", "Cu", "Cu", "Cu", "Cu", "Cu", "Cu", "Cu", "Cu", "Cu", "Cu", "Cu", "Cu", "Cu", "Cu", "Zr", "Zr", "Zr", "Zr", "Cu", "Cu", "Cu", "Cu", "Cu", "Cu", "Cu", "Cu", "Cu", "Cu", "Cu", "Cu", "Cu", "Cu", "Cu", "Cu", "Cu", "Cu", "Cu", "Cu", "Zr", "Zr", "Zr", "Zr", "Cu", "Cu", "Cu", "Cu", "Cu", "Cu", "Cu", "Cu", "Cu", "Cu", "Cu", "Cu", "Cu", "Cu", "Cu", "Cu", "Cu", "Cu", "Cu", "Cu", "Zr", "Zr", "Zr", "Zr"], "cartesian_positions_angstrom": [[3.821, 8.009, -17.181], [2.539, 5.835, -17.071], [-3.966, 3.439, -17.027], [-0.648, 9.995, -17.048], [-2.882, 5.699, -17.014], [0.609, 1.381, -16.949], [-1.889, 7.887, -16.952], [1.595, 3.566, -16.794], [-3.399, 10.235, -16.47], [-1.406, 3.604, -16.392], [0.719, 7.828, -16.425], [-5.5, 5.644, -16.422], [-7.531, 4.014, -15.328], [-3.194, 1.55, -15.306], [-5.233, 8.906, -15.322], [-1.223, 6.191, -15.19], [-1.184, 11.309, -15.179], [1.092, 5.409, -15.148], [-0.772, 1.591, -15.046], [-3.626, 7.178, -15.063], [-0.877, 8.749, -14.743], [2.789, 7.565, -14.789], [-3.495, 4.466, -14.592], [-0.472, 3.856, -14.152], [-6.663, 6.692, -14.105], [-3.379, 10.317, -13.786], [-8.532, 4.738, -13.139], [-6.023, 9.399, -12.854], [-5.851, 3.89, -12.878], [0.073, 6.497, -12.708], [1.869, 8.937, -12.35], [-1.954, 8.581, -12.075], [-2.1, 4.375, -12.055], [-6.753, 6.531, -11.276], [-2.022, 10.923, -10.757], [2.252, 6.744, -10.754], [-2.157, 2.196, -10.593], [-2.246, 6.496, -10.491], [-4.608, 6.535, -9.342], [-4.282, 10.934, -9.257], [0.105, 2.135, -9.255], [0.05, 6.492, -9.166], [-4.332, 2.223, -9.103], [-4.372, 4.452, -7.671], [-4.374, 8.689, -7.737], [0.018, -0.0, -7.674], [0.016, 4.283, -7.673], [0.0, 8.711, -7.66], [-6.537, 4.358, -6.152], [2.179, 4.358, -6.152], [2.179, 8.716, -6.152], [-2.179, 4.358, -6.152], [-2.179, 8.716, -6.152], [-2.179, 10.896, -4.608], [-6.537, 6.537, -4.608], [2.179, 6.537, -4.608], [-2.179, 2.179, -4.608], [-2.179, 6.537, -4.608], [-4.358, 2.179, -3.064], [-4.358, 6.537, -3.064], [-4.358, 10.896, -3.064], [0.0, 2.179, -3.064], [0.0, 6.537, -3.064], [-4.358, 4.358, -1.532], [-4.358, 8.716, -1.532], [0.0, 0.0, -1.532], [0.0, 4.358, -1.532], [0.0, 8.716, -1.532], [-6.537, 4.358, 0.0], [2.179, 4.358, 0.0], [2.179, 8.716, 0.0], [-2.179, 4.358, 0.0], [-2.179, 8.716, 0.0], [-2.179, 10.896, 1.544], [-6.537, 6.537, 1.544], [2.179, 6.537, 1.544], [-2.179, 2.179, 1.544], [-2.179, 6.537, 1.544], [-4.358, 2.179, 3.088], [-4.358, 6.537, 3.088], [-4.358, 10.896, 3.088], [0.0, 2.179, 3.088], [0.0, 6.537, 3.088], [-4.358, 4.358, 4.62], [-4.358, 8.716, 4.62], [0.0, 0.0, 4.62], [0.0, 4.358, 4.62], [0.0, 8.716, 4.62], [-6.537, 4.358, 6.152], [2.179, 4.358, 6.152], [2.179, 8.716, 6.152], [-2.179, 4.358, 6.152], [-2.179, 8.716, 6.152], [-2.123, 10.902, 7.688], [-6.582, 6.538, 7.739], [2.124, 6.492, 7.706], [-2.155, 2.2, 7.635], [-2.177, 6.549, 7.685], [-4.356, 10.847, 9.146], [0.091, 10.79, 9.195], [-0.059, 2.239, 9.276], [-4.32, 6.438, 9.274], [-0.078, 6.414, 9.349], [3.421, 8.652, 10.353], [-3.31, 4.18, 10.653], [0.948, 8.558, 10.718], [-4.306, 8.676, 10.668], [-0.388, 4.223, 11.109], [-2.088, 6.54, 11.813], [-2.236, 9.334, 12.34], [-6.308, 8.968, 12.428], [-8.261, 4.469, 12.582], [-3.794, 2.178, 12.619], [0.219, 8.246, 13.013], [-1.836, 3.966, 13.1], [2.454, 7.29, 13.164], [0.323, 2.837, 13.2], [-4.586, 5.418, 13.235], [-1.877, 11.732, 14.079], [0.203, 5.607, 14.073], [-4.027, 8.078, 14.305], [-1.709, 1.202, 14.304], [-2.464, 5.693, 14.784], [-1.351, 7.878, 14.811], [-6.734, 7.754, 14.897], [-4.53, 12.026, 14.928], [-5.746, 10.056, 14.937], [-7.673, 5.592, 14.952], [-3.435, 3.501, 14.963], [-0.072, 9.833, 15.011], [1.397, 7.75, 15.745], [-0.76, 3.466, 15.787], [-5.104, 5.664, 15.89], [-2.918, 9.987, 16.023], [-2.872, 1.828, 16.696], [-7.238, 3.92, 16.613], [-0.8, 6.161, 16.575], [-5.175, 8.369, 16.698], [-0.68, 0.662, 16.694], [-5.081, 2.853, 16.652], [1.355, 5.066, 16.596], [-2.942, 7.268, 16.635], [-7.29, 6.697, 17.477], [-2.9, 4.528, 17.513], [-5.111, 11.043, 17.485], [-0.761, 8.867, 17.49], [-1.261, 2.321, 18.336], [-5.649, 4.514, 18.309], [0.856, 6.697, 18.283], [-3.488, 8.869, 18.341], [1.983, 8.871, 18.315], [-2.371, 11.071, 18.363], [-0.217, 4.534, 18.299], [-4.557, 6.702, 18.321], [-6.208, 8.875, 19.184], [-1.851, 6.717, 19.167], [-8.356, 4.504, 19.188], [-4.021, 2.344, 19.183], [2.516, 7.235, 20.035], [-1.841, 9.415, 20.048], [0.353, 2.882, 20.036], [-4.02, 5.057, 20.033], [-4.035, 10.511, 20.058], [0.341, 8.339, 20.03], [-6.204, 6.15, 20.04], [-1.838, 3.962, 20.03], [-6.201, 3.436, 20.888], [-1.831, 1.238, 20.858], [-4.039, 7.803, 20.865], [0.332, 5.597, 20.83], [-4.543, 12.123, 21.742], [-0.208, 9.985, 21.698], [-6.757, 7.771, 21.716], [-2.381, 5.606, 21.678], [-5.697, 9.981, 21.722], [-1.279, 7.784, 21.697], [-7.837, 5.594, 21.723], [-3.458, 3.434, 21.703], [-5.128, 5.623, 22.579], [-0.785, 3.42, 22.572], [-2.908, 9.984, 22.55], [1.451, 7.769, 22.552], [-5.124, 8.37, 23.416], [-0.78, 6.14, 23.425], [-7.26, 3.982, 23.534], [-2.908, 1.788, 23.415], [-2.972, 7.248, 23.367], [1.334, 5.015, 23.406], [-5.096, 2.96, 23.431], [-0.781, 0.685, 23.431], [-0.682, 8.878, 24.208], [-5.083, 11.009, 24.285], [-3.001, 4.571, 24.234], [-7.312, 6.676, 24.247]]}}], "notes_on_the_results": {"notes": ["in cell 1 the two interfaces together are rich in the semiconductor's anions, as the search could choose among a face's endings and add atoms; a real contact with fewer to draw on could have another barrier", "in 1 of its 2 cells the two crystals have mixed, so the interface isn't abrupt: the barrier there is that of the mixed layer found, and not of the contact's own crystal and face, and the interface energy includes the heat of that reaction, as far as this thin cell and short search let it go", "the search could add or remove atoms at the chemical potentials given, as if from a reservoir, and the interface energy includes what that gained; had the two crystals been their only source, with pure elements left over or the alloy's proportions shifted, the same cells would give 0.85 J/m², or less if those elements reacted in turn", "along (001) this ordered alloy is a stack of pure planes, and the search tried only three of each face's four endings, so which parent compound's layer meets the contact, and a surplus of up to a plane, may come from that limit or from only a slight preference"]}, "run_times": ["structure search with the learned potential PET-MAD, 2 runs (188 to 194 atoms): 1,333 to 1,401 s each on 16 vCPUs (AMD EPYC).", "r²SCAN relaxation in our DFT code, 2 runs (188 to 194 atoms): 189 to 511 s each on 60 vCPUs (AMD EPYC).", "r²SCAN single point in our DFT code (188 atoms): 2,318 s on 60 vCPUs (Intel Xeon).", "r²SCAN single point in our DFT code (194 atoms): 465 s on 60 vCPUs (Intel Xeon)."]}